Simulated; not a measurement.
{"formula": "ZrV2Ga4", "space_group": "I4/mmm", "property": "pair of antisites", "of": {"defect": "V and Zr on each other's sites", "charge": 0}, "method": {"name": "r²SCAN supercell, relaxed in a fixed cell", "program": "dft", "known_error": "It wasn't checked against measurement; in our tests larger cells changed it by up to 0.52 eV, and may change it by more where the two atoms aren't neighbours or leave their sites."}, "notes": ["Two nearby atoms of unlike elements, from among Ga, V and Zr, were exchanged in an antiferromagnetic supercell of 56 atoms that repeats every 10.4 Å, and all atoms were relaxed in the fixed cell."], "caution": "The crystal's structure or ground state is in some doubt; see the notes after the results.", "values": {"energy_to_exchange_two_nearby_atoms_eV": 1.94}, "structure": {"cell": {"a": 6.453, "c": 5.219}, "sites": [["Zr", "2a", 0, 0, 0], ["V", "4d", 0, 0.5, 0.25], ["Ga", "8h", 0.3032, 0.3032, 0]], "relaxed_in": "r²SCAN", "starting_structure": "a calculated one from the Materials Project"}, "ground_state": {"method": "r²SCAN", "program": "dft", "energy_above_hull_meV_per_atom": 0, "magnetic_order": "antiferromagnetic"}, "notes_on_the_results": {"notes": ["The cheapest pair is V–Zr (3.48 Å), whose exchange takes 1.94 eV.", "The mean distance to the atoms that were nearest to each site goes from 2.66 to 2.73 Å with Zr on V's site (2 V and 8 Ga) and from 2.77 to 2.69 Å with V on Zr's site (4 Ga).", "The exchanged atoms' moments: V +2.2 μB, against +1.4 on its own site. Each is counted in a sphere whose size follows the atom's shortest bond, so part of a change can come from that. It has a net moment of 1.50 μB.", "A learned potential (PET-OMat) gave DFT its first guesses, and found no other low minimum by pushing the atoms around this pair, leaving aside any in which it goes back. Also relaxed: Ga–V (2.67 Å), 0.41 eV higher. That comparison is only on the relaxation's coarser k-points. Further pairs were relaxed only with that potential, which puts Ga–Zr (3.17 Å) higher, though it can misrank them, but can't rule out Ga–Zr (2.77 Å).", "The remaining notes are on the crystal's structure and ground state.", "Only some starts reach its moments, and DFT often gives such a metal moments that the real one lacks, so this one's may not be real."]}, "run_times": {"this_property": ["The learned potential PET-OMat, relaxations of a supercell with an antisite pair (56 atoms, 4 defect positions): 28 s on 16 vCPUs (AMD EPYC).", "r²SCAN relaxation in a fixed cell, 3 runs (56 atoms, 3×3×3 k-mesh, spin-polarised): from 97 s (4 steps) to 3.5 min (5 steps) on 16 vCPUs (AMD EPYC), summing to 7.6 min.", "r²SCAN single point, 6 runs (spin-polarised): from 28 s (14 atoms, 768 k-points) to 6.9 min (56 atoms, 192 k-points) on 16 vCPUs (AMD EPYC), summing to 13 min.", "r²SCAN single point (14 atoms, 108 k-points, spin-polarised): 26 s on 4 vCPUs (AMD EPYC).", "Together these used 5.7 vCPU-hours.", "Its runs, timed or not, include those on the perfect crystal."]}}